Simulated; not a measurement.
{"material": "amorphous Ta₀.₆Al₀.₄O₁.₈N₀.₂ on GaN", "family": "amorphous insulators on GaN and silicon carbide", "design": {"channel": "GaN", "host": "Ta", "guest": "Al", "share": 0.4, "nitrogen": 0.1}, "what": "one cell of amorphous Ta₀.₆Al₀.₄O₁.₈N₀.₂", "formula": "Al14Ta21N7O63", "method": "Quenched from the melt with the learned potential PET-MAD, which also gave the vibrations, and relaxed with its cell in r²SCAN (our DFT code). The gap with vibrations is from one snapshot, so its difference from the gap at rest is noisy. A gap is at Γ. It passes over one filled level for every 20 anions, and up to as many empty ones that are spread over fewer than ten atoms. The optical permittivity is from r²SCAN in VASP.", "check_against_measurements": {"summary": "Barriers for holes were compared with 18 photoemission values from three groups, mostly of simple oxides on GaN. A change of insulator within one group's values was 0.63 eV off, against 1.03 eV for predicting no change, but among the metal oxides alone it was hardly better than predicting no change. Barriers for electrons failed the same check (1.6 eV off, no better than no change), and oxynitrides, the interface's own dipole and the other properties are unchecked.", "properties": {"barrier for holes": {"bar": "missed, with an error in a change of 0.63 eV, where 0.5 was allowed and predicting no change gives 1.03", "least_change_taken_as_resolved": "0.65 eV"}}, "failed": {"barrier for electrons": "an error in a change of 1.63 eV, against a bar of 0.50 and 1.60 for predicting no change"}}, "known_limit": "Against 12 measured cases on GaN and SiC, ten of this method's conduction edges were within about 0.8 eV, as often high as low. MgO's was about 3 eV too low, and that of an oxide of Al and Ti 1.5 eV too high. So a change in the barrier for electrons between insulators was no better than predicting none.", "caveats": ["By our own rule, a cell is partly crystallised if its cations' strongest Bragg peak is over half a perfect crystal's. Glassy ones have 0.15 to 0.4 of it, and some lie between.", "The hybrid's gaps of these glasses can miss those of real films by about 2 eV either way. Silica's is 9.9 eV against a measured 8.9 (Afanas'ev and Stesmans, 2000), and MgO's barriers on GaN are 2.3 eV for holes and 0.1 for electrons, against a measured 1.2 and 2.8 (Supardan and colleagues, 2019)."], "quench_ps": 13.8, "partly_crystallised": false, "density_g_cm3": 5.82, "optical_permittivity_zz": 3.542, "gap_ev": {"r2scan": 3.56, "hse06": 4.474, "dielectric_dependent_pbe0": 5.507, "dielectric_dependent_pbe0_with_vibrations": 5.336}, "cations": {"Al": {"anions_around": 4.571, "median_bond_angstrom": 1.812}, "Ta": {"anions_around": 5.524, "median_bond_angstrom": 1.961}}, "largest_force_left_ev_angstrom": 0.029, "structure_from_learned_potential": {"lattice_angstrom": [[11.439, 0.0, 0.0], [0.0, 11.439, 0.0], [0.0, 0.0, 11.439]], "sites_fractional": [["O", 0.9801, 0.7497, 0.9694], ["Al", 0.2568, 0.3982, 0.429], ["Ta", 0.0688, 0.9133, 0.0651], ["O", 0.3311, 0.3958, 0.0268], ["Al", 0.4991, 0.4429, 0.3481], ["Al", 0.6325, 0.345, 0.1923], ["O", 0.3932, 0.9441, 0.9975], ["O", 0.2249, 0.2476, 0.1483], ["O", 0.9733, 0.8501, 0.1937], ["N", 0.6729, 0.1067, 0.8791], ["O", 0.1805, 0.8417, 0.9618], ["O", 0.3613, 0.0184, 0.5902], ["O", 0.9352, 0.9868, 0.9898], ["Ta", 0.8095, 0.3915, 0.6781], ["O", 0.9853, 0.3526, 0.6804], ["Ta", 0.3077, 0.6649, 0.7407], ["Al", 0.1436, 0.6724, 0.9494], ["Ta", 0.0428, 0.3318, 0.2602], ["Al", 0.5466, 0.7211, 0.6078], ["Al", 0.0582, 0.2325, 0.75], ["O", 0.5557, 0.5084, 0.9309], ["O", 0.1377, 0.0601, 0.0717], ["O", 0.731, 0.3565, 0.082], ["O", 0.1179, 0.6826, 0.1074], ["N", 0.8458, 0.4346, 0.5221], ["Al", 0.7941, 0.4595, 0.3749], ["Ta", 0.6731, 0.5609, 0.8345], ["O", 0.3587, 0.5105, 0.7742], ["O", 0.4276, 0.6134, 0.5967], ["Ta", 0.1962, 0.084, 0.2335], ["O", 0.5919, 0.092, 0.5993], ["O", 0.8015, 0.9108, 0.8141], ["O", 0.0206, 0.6593, 0.2875], ["O", 0.8694, 0.2282, 0.9399], ["O", 0.6059, 0.8821, 0.9376], ["Ta", 0.5163, 0.047, 0.9614], ["O", 0.5118, 0.4205, 0.5001], ["Ta", 0.1916, 0.6039, 0.2528], ["Ta", 0.6447, 0.6844, 0.3554], ["O", 0.5943, 0.8722, 0.6556], ["O", 0.6609, 0.4857, 0.6875], ["O", 0.638, 0.8258, 0.2752], ["N", 0.4968, 0.4301, 0.166], ["Ta", 0.1982, 0.0406, 0.5705], ["Ta", 0.5034, 0.9616, 0.5376], ["O", 0.0555, 0.1668, 0.2742], ["O", 0.581, 0.9924, 0.1296], ["O", 0.1532, 0.1757, 0.6447], ["O", 0.0079, 0.3283, 0.0834], ["Ta", 0.1633, 0.3706, 0.0103], ["O", 0.1303, 0.2805, 0.8789], ["O", 0.2443, 0.7245, 0.5928], ["O", 0.4607, 0.0838, 0.8086], ["O", 0.1294, 0.9229, 0.6452], ["O", 0.502, 0.31, 0.733], ["Ta", 0.8621, 0.3833, 0.997], ["O", 0.3658, 0.3425, 0.3291], ["Al", 0.0805, 0.8145, 0.3258], ["Ta", 0.9375, 0.6816, 0.1387], ["O", 0.1018, 0.3605, 0.4284], ["O", 0.7864, 0.7574, 0.1039], ["O", 0.3206, 0.6647, 0.9487], ["Ta", 0.063, 0.7356, 0.5999], ["O", 0.2962, 0.3747, 0.5762], ["N", 0.8169, 0.4598, 0.8505], ["N", 0.0552, 0.5835, 0.5534], ["O", 0.023, 0.8256, 0.4639], ["O", 0.8955, 0.3833, 0.2891], ["O", 0.2263, 0.7481, 0.3547], ["O", 0.3646, 0.1054, 0.2322], ["Al", 0.8891, 0.7803, 0.8452], ["Ta", 0.848, 0.072, 0.8761], ["Ta", 0.3933, 0.2845, 0.1552], ["O", 0.1523, 0.6779, 0.7899], ["O", 0.6657, 0.6959, 0.5133], ["O", 0.4568, 0.1867, 0.0306], ["O", 0.7394, 0.2482, 0.6889], ["O", 0.9532, 0.1167, 0.7631], ["N", 0.5424, 0.6897, 0.0902], ["O", 0.6579, 0.4038, 0.3298], ["O", 0.5559, 0.2173, 0.2269], ["O", 0.1228, 0.5134, 0.9553], ["O", 0.4518, 0.8012, 0.4937], ["Ta", 0.4432, 0.5603, 0.0572], ["Al", 0.3295, 0.6891, 0.466], ["Al", 0.3326, 0.8244, 0.9325], ["Ta", 0.6362, 0.8208, 0.1007], ["O", 0.5316, 0.0103, 0.3869], ["O", 0.7783, 0.6027, 0.3088], ["O", 0.7564, 0.705, 0.871], ["O", 0.1935, 0.052, 0.4058], ["N", 0.1511, 0.4497, 0.2104], ["O", 0.5841, 0.6896, 0.7569], ["Al", 0.0109, 0.4357, 0.5415], ["Al", 0.6607, 0.8287, 0.7999], ["O", 0.9405, 0.7489, 0.7101], ["O", 0.9011, 0.5351, 0.0799], ["Al", 0.5177, 0.0698, 0.2482], ["O", 0.3756, 0.8069, 0.7856], ["Ta", 0.5908, 0.1707, 0.7411], ["Ta", 0.4327, 0.4307, 0.64], ["O", 0.1624, 0.9187, 0.2246], ["O", 0.3301, 0.6116, 0.1684], ["O", 0.5064, 0.6007, 0.3467], ["O", 0.2798, 0.5484, 0.4024]]}, "structure_after_r2scan": {"lattice_angstrom": [[11.559, 0.082, -0.201], [0.082, 11.489, 0.19], [-0.201, 0.19, 11.359]], "sites_fractional": [["O", 0.9818, 0.7429, 0.9571], ["Al", 0.25, 0.4028, 0.4091], ["Ta", 0.0785, 0.9242, 0.0593], ["O", 0.3316, 0.3974, 0.026], ["Al", 0.5023, 0.4382, 0.3508], ["Al", 0.6362, 0.3383, 0.1966], ["O", 0.3943, 0.9404, 0.9899], ["O", 0.231, 0.2511, 0.1459], ["O", 0.9837, 0.85, 0.1797], ["N", 0.669, 0.1092, 0.8835], ["O", 0.1798, 0.8451, 0.9575], ["O", 0.3637, 0.0214, 0.5906], ["O", 0.9403, 0.9894, 0.9859], ["Ta", 0.8094, 0.3915, 0.6859], ["O", 0.9853, 0.3553, 0.6928], ["Ta", 0.3028, 0.6644, 0.7398], ["Al", 0.1418, 0.6706, 0.9421], ["Ta", 0.0389, 0.3354, 0.2737], ["Al", 0.5395, 0.7236, 0.6137], ["Al", 0.0572, 0.2282, 0.7516], ["O", 0.554, 0.508, 0.9292], ["O", 0.1465, 0.0687, 0.0664], ["O", 0.733, 0.3535, 0.0883], ["O", 0.1232, 0.6729, 0.0997], ["N", 0.8445, 0.4281, 0.5287], ["Al", 0.7895, 0.4486, 0.3803], ["Ta", 0.6724, 0.5615, 0.8368], ["O", 0.341, 0.5047, 0.7676], ["O", 0.4241, 0.6152, 0.6011], ["Ta", 0.202, 0.0907, 0.2335], ["O", 0.5879, 0.0964, 0.6004], ["O", 0.7983, 0.9158, 0.8175], ["O", 0.0254, 0.6595, 0.2774], ["O", 0.8724, 0.2248, 0.9532], ["O", 0.6059, 0.8826, 0.938], ["Ta", 0.5141, 0.0468, 0.9604], ["O", 0.5119, 0.4239, 0.5061], ["Ta", 0.1974, 0.6062, 0.2513], ["Ta", 0.6444, 0.6805, 0.367], ["O", 0.5939, 0.8732, 0.659], ["O", 0.6671, 0.4909, 0.6906], ["O", 0.6399, 0.8187, 0.2748], ["N", 0.5035, 0.4266, 0.1634], ["Ta", 0.2012, 0.0448, 0.5719], ["Ta", 0.504, 0.9652, 0.5402], ["O", 0.0603, 0.174, 0.2692], ["O", 0.5797, 0.9889, 0.1296], ["O", 0.1516, 0.1727, 0.651], ["O", 0.0194, 0.3418, 0.0892], ["Ta", 0.1664, 0.3655, 0.0042], ["O", 0.1341, 0.2723, 0.8798], ["O", 0.2371, 0.7211, 0.5873], ["O", 0.4592, 0.0896, 0.8049], ["O", 0.1334, 0.9223, 0.6355], ["O", 0.4994, 0.3169, 0.7344], ["Ta", 0.8635, 0.3804, 0.0075], ["O", 0.3728, 0.3436, 0.3254], ["Al", 0.0798, 0.8142, 0.3159], ["Ta", 0.9431, 0.6833, 0.1229], ["O", 0.091, 0.3571, 0.4424], ["O", 0.7888, 0.7573, 0.1018], ["O", 0.3162, 0.6654, 0.94], ["Ta", 0.0582, 0.7355, 0.596], ["O", 0.2947, 0.3674, 0.5605], ["N", 0.818, 0.4588, 0.86], ["N", 0.0452, 0.5844, 0.5578], ["O", 0.0243, 0.8246, 0.4528], ["O", 0.8879, 0.3781, 0.2908], ["O", 0.2269, 0.7478, 0.346], ["O", 0.3692, 0.1036, 0.2336], ["Al", 0.8876, 0.7849, 0.8341], ["Ta", 0.8433, 0.078, 0.8762], ["Ta", 0.3989, 0.2838, 0.1537], ["O", 0.1473, 0.6847, 0.7823], ["O", 0.659, 0.6955, 0.5268], ["O", 0.453, 0.1834, 0.029], ["O", 0.7367, 0.2506, 0.6992], ["O", 0.947, 0.1222, 0.7645], ["N", 0.5435, 0.6873, 0.0866], ["O", 0.6564, 0.389, 0.338], ["O", 0.5595, 0.2112, 0.2255], ["O", 0.1241, 0.5107, 0.9486], ["O", 0.4449, 0.8047, 0.4979], ["Ta", 0.4466, 0.5582, 0.0561], ["Al", 0.3275, 0.6923, 0.4683], ["Al", 0.3295, 0.8255, 0.924], ["Ta", 0.6367, 0.8174, 0.1025], ["O", 0.5398, 0.0046, 0.3879], ["O", 0.7715, 0.5943, 0.3266], ["O", 0.7604, 0.705, 0.8606], ["O", 0.1992, 0.0612, 0.4054], ["N", 0.163, 0.4439, 0.2504], ["O", 0.5751, 0.691, 0.7656], ["Al", 0.0076, 0.4358, 0.5508], ["Al", 0.66, 0.8285, 0.8043], ["O", 0.9365, 0.764, 0.6981], ["O", 0.8987, 0.5351, 0.0852], ["Al", 0.5211, 0.0651, 0.2473], ["O", 0.3706, 0.8079, 0.778], ["Ta", 0.5863, 0.1764, 0.7403], ["Ta", 0.42, 0.4314, 0.6343], ["O", 0.1634, 0.9275, 0.2249], ["O", 0.3325, 0.6023, 0.1648], ["O", 0.5133, 0.5951, 0.344], ["O", 0.2885, 0.5528, 0.4064]]}, "run_times": ["r²SCAN and HSE06 on the channel's crystal in our DFT code (4 atoms): 11 s on 16 vCPUs (Intel Xeon).", "melt, quench and vibrations of the glass with PET-MAD, 6 runs (105 atoms): 2,579 to 3,092 s each on 4 vCPUs (AMD EPYC).", "r²SCAN relaxation of the glass in our DFT code, 6 runs (105 atoms): 155 to 717 s each on 16 vCPUs (AMD EPYC, Intel Xeon).", "levels of the glass in our DFT code, once with HSE06 and twice with dielectric-dependent PBE0, 6 runs (105 atoms): 257 to 639 s each on 16 vCPUs (AMD EPYC, Intel Xeon).", "melt and quench of the insulator on the channel with PET-MAD, 10 runs (291 atoms): 627 to 2,263 s each on 16 vCPUs (AMD EPYC, Intel Xeon).", "r²SCAN relaxation of the stack in our DFT code, 10 runs (381 atoms): 380 to 1,365 s each on 16 vCPUs (AMD EPYC, Intel Xeon)."]}